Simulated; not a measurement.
{"formula": "SrCd2MnF8", "space_group": "I-4", "property": "relaxed structure and formation energy", "method": {"name": "r²SCAN+U (U = 1.7 eV on Mn)", "program": "dft", "known_error": "On oxides and halides with a U in our tests, it missed measured formation enthalpies by 0.03 eV per atom and volumes by 1% on average. Its competing phases and elements may have used any of our builds. Put on one zero, their energies agreed within 0.13 meV per atom in nine of ten, but about one magnetic run in fifty ended in another state."}, "notes": ["A learned potential took the relaxation's first steps, and DFT finished it. No distortion of lower symmetry was looked for, except any that an order of spins or orbitals brings, so the crystal may be unstable against one.", "The hull is built from a list of measured and predicted phases of these elements, in the same method. Most of those were relaxed by a learned potential and then loosely by DFT, which in a few left the potential's cell as it was.", "The energies of the metals with a U, and of O₂, F₂ and Cl₂, each have a shift that is fitted to measured formation enthalpies.", "In our tests on fluorides of Cr and Co, the method favoured the metal's higher valence by about 0.2 eV per metal atom, which bears on the energy above the hull.", "A label such as Cd1 counts that element's sites, in the structure's order.", "The formation energy is relative to fcc Sr (ferromagnetic in r²SCAN, unlike the real metal; the moments lower that metal by about 8 meV per Sr atom), hcp Cd, Mn's fitted energy and F₂'s fitted energy.", "Our list of phases has no other structure of this formula, so none was compared.", "In our tests on five chlorides and bromides, the gap in r²SCAN with a U was up to 1.5 eV too narrow. We have tested no fluoride, whose gap may be several eV too narrow.", "r²SCAN+U can choose the wrong magnetic order, or give one to a crystal that really has none."], "caution": "Some of these results are doubtful; see the notes after them.", "values": {"formation_energy_eV_per_atom": -3.025, "energy_above_hull_meV_per_atom": 31, "band_gap_eV": 3.14, "gap_is_direct": false, "least_direct_gap_eV": 3.18, "density_g_per_cm3": 5.26, "volume_Å3_per_atom": 13.67, "magnetic_order": "ferromagnetic", "kind_of_order_is_decided_in_this_method": false, "net_moment_μB_per_formula_unit": 5.0, "dimensions_of_bonding": 3, "is_polar": false, "nearest_neighbours_Å": {"Mn–F": 2.1, "Cd–F": 2.25, "Sr–F": 2.42}, "neighbours": {"Sr": "8 F (4 at 2.42 and 4 at 2.49 Å) [SrF₈ cube]", "Cd1": "8 F (4 at 2.25 and 4 at 2.48 Å) [CdF₈ cube]", "Cd2": "8 F (4 at 2.27 and 4 at 2.45 Å) [distorted CdF₈ cube]", "Mn": "8 F (4 at 2.10 and 4 at 2.57 Å) [distorted MnF₈ cube]", "F1": "2 Cd at 2.25 and 2.27 Å, 1 Sr at 2.42 Å and 1 Mn at 2.57 Å", "F2": "1 Mn at 2.10 Å, 2 Cd at 2.45 and 2.48 Å and 1 Sr at 2.49 Å"}, "shortest_distances_of_other_pairs_Å": {"Sr–Cd": 3.87, "Cd–Mn": 3.87, "Sr–Mn": 3.87, "Cd–Cd": 3.87}, "lowest_mixture_of_other_formulas": [{"formula": "CdF2", "space_group": "Fm-3m", "share_of_atoms": 0.5, "formation_energy_eV_per_atom": -2.509, "structure_is_from": "the Materials Project"}, {"formula": "MnF2", "space_group": "P4_2/mnm", "share_of_atoms": 0.25, "formation_energy_eV_per_atom": -2.953, "structure_is_from": "the Materials Project"}, {"formula": "SrF2", "space_group": "Fm-3m", "share_of_atoms": 0.25, "formation_energy_eV_per_atom": -4.254, "structure_is_from": "the Materials Project"}], "energy_above_that_mixture_meV_per_atom": 31}, "structure": {"cell": {"a": 5.472, "c": 10.961}, "sites": [["Sr", "2a", 0, 0, 0], ["Cd", "2b", 0, 0, 0.5], ["Cd", "2c", 0, 0.5, 0.25], ["Mn", "2d", 0, 0.5, 0.75], ["F", "8g", 0.2117, 0.2609, 0.3818], ["F", "8g", 0.2237, 0.7229, 0.8593]], "relaxed_in": "r²SCAN+U (U = 1.7 eV on Mn)", "before_relaxation": {"source": "a calculated one from the Alexandria database", "space_group": "I-4", "cell": {"a": 5.572, "c": 11.177}, "sites": [["Sr", "2a", 0, 0, 0], ["Cd", "2b", 0, 0, 0.5], ["Cd", "2c", 0, 0.5, 0.25], ["Mn", "2d", 0, 0.5, 0.75], ["F", "8g", 0.206, 0.2645, 0.3859], ["F", "8g", 0.2168, 0.7259, 0.8559]]}}, "notes_on_the_results": {"notes": ["Another state ties with parallel spins, which are shown by convention.", "The lowest orders that were compared lie within 1 meV per magnetic atom of each other, so in this method the crystal would order only below about 10 K, if at all, unless other pairs of spins couple more strongly.", "Through its 8 F, Sr shares edges with 8 Cd and 4 Mn. Through its 8 F, each Cd shares edges with 4 Sr, 4 Cd and 4 Mn. Through its 8 F, Mn shares edges with 4 Sr and 8 Cd.", "The magnetic order is undecided, since the lowest states are too close to rank with confidence.", "The gap depends on the order: in r²SCAN+U and on the same k-points, another state, with opposed spins and no net moment, has a gap that is 0.17 eV wider.", "Occupations of the d shells' natural orbitals, out of 1 for each spin, with U = 1.7 eV on Mn: Mn, majority 1.00 × 5 and minority 0.05 × 3, 0.02 × 2.", "The band gap is indirect, from the zone-boundary point k = (0, 0, 1) to Γ. Both edges of the gap belong to the majority spin. The least direct gap within one spin lies at Γ. Here k is in the reciprocal axes of the conventional cell."]}, "run_times": {"relaxation_and_ground_state": ["The learned potential PET-OMat, first guess at the structure, which DFT may not use (12 atoms): 9 s on 4 vCPUs (Intel Xeon).", "r²SCAN+U single point, 8 runs (spin-polarised): from 11 s (12 atoms, 75 k-points, light settings) to 52 s (12 atoms, 256 k-points) on 4 vCPUs (Intel Xeon), summing to 3.0 min.", "r²SCAN+U single point, 3 runs (24 atoms, spin-polarised): from 10 s (64 k-points, light settings) to 24 s (128 k-points) on 16 vCPUs, summing to 51 s.", "r²SCAN+U relaxation (12 atoms, 4×4×4 k-mesh, spin-polarised, 6 steps): 11 s on 16 vCPUs (Intel Xeon).", "r²SCAN+U single point with band energies, 2 runs (12 atoms, 256 k-points, spin-polarised): 14 s (bands at 6 k-points) and 17 s (bands at 81 k-points) on 16 vCPUs (Intel Xeon).", "Together these used 37 vCPU-minutes."]}}